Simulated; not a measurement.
{"formula": "Y4Ga12Al", "space_group": "Im-3m", "property": "plasma frequency and Fermi velocity", "method": {"name": "r²SCAN", "program": "The DFT code and BoltzTraP2 26.3.1", "known_error": "In our tests on 28 metals, its plasma frequencies missed the measured ones by 13% in the median and were mostly too high, most of all in the magnets Fe and FeSn, at 1.7 and 2.6 times the measured."}, "notes": ["BoltzTraP2 interpolated the bands from 444 irreducible k-points. The sums over the Fermi surface are at 300 K, without spin–orbit coupling. The plasma frequency is Drude's, unscreened. All electrons are taken to have one mean free path λ, which isn't calculated. Correlations that make electrons heavier are left out."], "structure": {"cell": {"a": 8.659}, "sites": [["Y", "8c", 0.25, 0.25, 0.25], ["Ga", "12d", 0.25, 0, 0.5], ["Ga", "12e", 0.31, 0, 0], ["Al", "2a", 0, 0, 0]], "relaxed_in": "r²SCAN", "starting_structure": "a calculated one from the Alexandria database"}, "values": {"plasma_frequency_eV": 4.8, "rms_fermi_velocity_1e5_m_per_s": 6.61, "resistivity_times_mean_free_path_1e-16_ohm_m2": 15.8}, "ground_state": {"method": "r²SCAN", "program": "dft", "energy_above_hull_meV_per_atom": 39, "magnetic_order": "none"}, "notes_on_the_results": {"notes": ["On their own k-mesh, these sums have 0.38 states per eV and atom at the Fermi level."]}, "run_times": {"this_property": ["r²SCAN single point with band energies (17 atoms, 6×6×6 k-mesh, bands at 20 k-points): 20 s on 4 vCPUs (AMD EPYC).", "r²SCAN single point with band energies, 8 runs (17 atoms, 6×6×6 k-mesh): from 8 s (bands at 35 k-points) to 30 s (bands at 320 k-points) on 16 vCPUs (AMD EPYC), summing to 2.9 min.", "BoltzTraP2, band interpolation and Boltzmann transport, 5 runs (17 atoms, 9 bands): from 6 s (35 irreducible k-points) to 16 s (444 irreducible k-points) on 4 vCPUs (AMD EPYC), summing to 46 s.", "Together these used 50 vCPU-minutes."]}}